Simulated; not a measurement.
{"formula": "La2Cu2Ga3", "space_group": "Cmcm", "property": "orbital make-up of the electronic states", "method": {"name": "r²SCAN, with Löwdin's projections of the states", "program": "our DFT code", "known_error": "In our tests on 61 crystals, our DFT code and VASP agreed within 0.05 eV on a centre and 1 point on a share nine times in ten, but another choice of orbitals often changes a share by 10 to 60% of itself, and typically moves a centre by 0.1 eV, or by 0.3 for an early metal's d and 0.7 for a metal's p."}, "notes": ["Our DFT code projects the states on free atoms' orbitals, made orthogonal by Löwdin's method, and our own script averages over energy, so counts and shares are approximate.", "A shell's centre is the mean energy of the middle 80% of its filled states, over all its element's atoms, and its marks are the means around their 10% and 90% points. Its count includes its share of the bonds, so a formally empty shell has one too.", "Energies are from the Fermi level, and states are counted down to −12 eV, or −17 for La 5d, Ga 4s and Ga 4p. A shell may have gaps between its marks, so its centre is a mean and needn't be a level. Weight in a distant band can pull a mark far out, and the centre too.", "Densities of states are of both spins, and are converged to about 5%, except beside narrow peaks and in dips. Those at the Fermi level are averaged over about 0.1 eV, so beside a steep edge they take in its tail.", "The rest of the states lies in shells that aren't named, such as most elements' outer s, or in no orbital, as between the atoms. Most metals' empty p shells aren't projected on, so their neighbours' counts and shares take in part of that weight.", "The d shell of La is wide enough to take in part of the neighbours' states, so its weight in the filled states and at the Fermi level can be too high.", "The f shell of La is empty in the free atom, so its count is mixed in from other states, and its weight in the filled states and at the Fermi level depends much on the projection."], "structure": {"cell": {"a": 4.441, "b": 18.802, "c": 7.032}, "sites": [["La", "4c", 0, 0.0588, 0.25], ["La", "4c", 0, 0.8369, 0.25], ["Cu", "8f", 0, 0.3157, 0.5703], ["Ga", "4c", 0, 0.2244, 0.25], ["Ga", "8f", 0, 0.44, 0.0739]], "relaxed_in": "r²SCAN", "starting_structure": "a calculated one from the Alexandria database"}, "values": {"filled_shells": {"La 5d": {"electrons_per_atom": 2.2, "centre_eV": -2.05, "lower_mark_eV": -6.3, "upper_mark_eV": -0.2}, "La 4f": {"electrons_per_atom": 0.1, "centre_eV": -1.39, "lower_mark_eV": -4.3, "upper_mark_eV": -0.2}, "Cu 3d": {"electrons_per_atom": 9.7, "centre_eV": -2.89, "lower_mark_eV": -3.5, "upper_mark_eV": -2.2}, "Ga 4s": {"electrons_per_atom": 1.1, "centre_eV": -6.22, "lower_mark_eV": -8.0, "upper_mark_eV": -2.4}, "Ga 4p": {"electrons_per_atom": 2.3, "centre_eV": -2.06, "lower_mark_eV": -6.3, "upper_mark_eV": -0.3}}, "states_at_the_fermi_level_per_eV_per_atom": 0.78, "mean_states_per_eV_per_atom_in_ranges_from_the_fermi_level": {"−1.5 to 0 eV": 0.68, "−0.3 to 0 eV": 0.79, "0 to 0.3 eV": 0.75, "0 to 1.5 eV": 0.42}, "shares_at_the_fermi_level_percent": {"Ga 4p": 46, "La 5d": 35, "Cu 3d": 8, "La 4f": 4, "Ga 4s": 1, "the rest": 6}, "states_at_the_fermi_level_per_eV_per_atom_of_its_element": {"La 5d": 0.95, "La 4f": 0.1, "Cu 3d": 0.21, "Ga 4s": 0.026, "Ga 4p": 0.84}}, "ground_state": {"method": "r²SCAN", "program": "our DFT code", "energy_above_hull_meV_per_atom": 86, "magnetic_order": "none"}, "notes_on_the_results": {"notes": ["Within 1.5 eV of the Fermi level the density of states, per eV and atom and averaged over about 0.1 eV, is highest (0.90) at −0.30 eV. It stays above half of that from −1.73 to +0.42 eV, which reaches beyond those 1.5 eV. Within 1.5 eV of the Fermi level it is lowest (0.13) at +0.90 eV."]}, "run_times": {"this_property": ["Our DFT code, r²SCAN single point with density of states (14 atoms, 320 k-points, 2,250-point k-mesh for the density of states): 3.0 min on 16 vCPUs (Intel Xeon)."]}}